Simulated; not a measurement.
{"reaction": "CoCl2(tmeda) + HF → CoFCl(tmeda) + HCl", "what": "Exchange of Cl in dichloro(tetramethylethylenediamine)cobalt with HF, in the gas", "ligands": {"tmeda": "tetramethylethylenediamine"}, "about": "Each species is calculated as one uncharged molecule in vacuum, in its lowest form found, whatever its form in a real solid, liquid or vapour. Molecules are chosen to fill series, and some have never been made.", "series": ["Exchange of Cl in CoCl2(tmeda) with a co-reactant, in the gas"], "method": {"program": "The DFT code, in Gaussian basis sets, with all electrons and scalar relativity (X2C).", "structures": "Shapes, conformers and spins were searched with the learned potential OrbMol-v2. The lowest few of each spin were then relaxed in PBE0-D3(BJ), which also gave the harmonic vibrations. That used x2c-TZVPPall on C and H, and the energies' basis on other atoms.", "energies": "Single points on those structures, each with a search for lower electronic states, in x2c-TZVPPall (quadruple zeta from K on) with added diffuse functions, and with no counterpoise correction. Open shells are unrestricted, and so is a singlet where that lowers it. Each species has the spin that is lowest in ωB97M-V, which is the main method. ωB97M(2) is a double hybrid. Its second-order term can fail badly for a partly filled d shell, above all in the first row.", "CCSD(T)": "On restricted Hartree–Fock orbitals, in x2c-TZVPPall, plus MP2's change on going to x2c-QZVPPall with added diffuse functions. Hf to Hg instead have cc-pwCVTZ-PP and cc-pwCVQZ-PP, with core potentials. The valence is correlated, with any shells just under it, and the rest is frozen. It isn't extrapolated to a complete basis.", "thermal_terms": "An ideal gas at 1 bar, of rigid rotors with PBE0-D3(BJ)'s unscaled harmonic vibrations. The entropy of modes under about 100 cm⁻¹ is damped by Grimme's formula. Only one conformer counts, so entropies and free energies of floppy molecules are rough. All the methods share these terms, and the spin–orbit shift.", "charges_and_bond_orders": "Intrinsic charges and spin populations come from the DFT code's own form of intrinsic atomic orbitals, and bond orders are Wiberg–Mayer indices in similar orbitals.", "spin_orbit_coupling": "Only degenerate radicals' first-order lowering is counted, from their PBE0 orbitals, or for a free atom from the DFT code's built-in PBE atom."}, "check_against_measurements": "This reaction counts as unchecked, as the check had too few cases like it. On 30 measured exchange enthalpies (nearly all the mean, per ligand, of replacing all of a centre's halides, methyls or hydrides with HF or water), ωB97M-V is off by a mean of 5 kJ/mol (11%), and passes the marks that were set beforehand.", "check_of_the_search": "Of 139 random reactions that were searched again, with 2.5 times the effort and other random starts, 0 of 263 species and 2 of 32 saddles came out over 4 kJ/mol lower. The largest fall in a barrier was 41 kJ/mol (13%). The reaction enthalpies moved by a mean of 0.1 kJ/mol (0.04%). That leaves out 1 whose repeat hadn't ended.", "products_less_reactants": {"enthalpy_at_298_K_kJ_per_mol": {"ωB97M-V": 49.2, "PBE0-D3(BJ)": 54.6, "r²SCAN-D4": 47.9, "ωB97M(2)": 51.4, "CCSD(T)": 49.4}, "agreement": "The 5 values agree on its sign. They span 7 kJ/mol, or 14% of ωB97M-V's.", "its_parts_kJ_per_mol": {"ωB97M-V electronic energy": 55.5, "spin–orbit shift": 0.0, "PBE0-D3(BJ) zero-point energy": -6.0, "heating to 298 K": -0.3}, "PBE0-D3(BJ)_entropy_at_298_K_J_per_mol_K": 14, "ωB97M-V_Gibbs_energy_at_1_bar_kJ_per_mol": {"298 K": 45, "500 K": 42, "700 K": 39}, "D3(BJ)_dispersion's_part_of_PBE0's_value_kJ_per_mol": 6.9}, "barrier": {"path": "One step, in the reactant's spin, in which one molecule of the co-reactant binds to the centre, and passes a hydrogen to the leaving ligand's donor atom. No other mechanism was searched, and one may be faster. Any complex of the two reactants isn't calculated here. Where a Lewis acid meets a base such as NH3 or H2O, the barrier from their complex can be higher by 100 kJ/mol or more.", "search": "It's the lowest found in 24 tries with the learned potential OrbMol-v2, refined in PBE0-D3(BJ). It was followed downhill to both sides in PBE0-D3(BJ) too.", "check_against_measurements": "This kind of step is unchecked, as the check had no such case. A check on 9 measured activation energies (of β-hydride elimination from alkyls of B, Al and Ga, and of the decay of SiH4, Si2H6 and GeH4) missed its marks, as only 5 gave a saddle in PBE0. With ωB97M-V added for such saddles, 9 of the same cases give one, and ωB97M-V is off by a mean of 10 kJ/mol (6.3%), and most on Si2H6, whose saddle lies under its products. Its changes between like molecules are 83% off, and too few are clear for a verdict.", "notes": ["In enthalpy the saddle lies below the separate products, so parting those takes more than this barrier."], "from_the_separate_reactants_to_the_saddle_without_tunnelling": {"enthalpy_at_298_K_kJ_per_mol": {"ωB97M-V": 7.3, "PBE0-D3(BJ)": 7.5, "r²SCAN-D4": 2.9, "ωB97M(2)": 15.9}, "agreement": "The 4 values leave its sign open, as at least one is within 4 kJ/mol of zero. They span 13 kJ/mol, or 179% of ωB97M-V's.", "no_value": {"CCSD(T)": "A run failed, or lacked memory."}, "its_parts_kJ_per_mol": {"ωB97M-V electronic energy": 9.5, "spin–orbit shift": 0.0, "PBE0-D3(BJ) zero-point energy": 4.0, "heating to 298 K": -6.2}, "PBE0-D3(BJ)_entropy_at_298_K_J_per_mol_K": -150, "ωB97M-V_Gibbs_energy_at_1_bar_kJ_per_mol": {"298 K": 52, "500 K": 83, "700 K": 114}, "D3(BJ)_dispersion's_part_of_PBE0's_value_kJ_per_mol": -6.3}, "saddle_in_PBE0-D3(BJ)": {"imaginary_wavenumber_cm⁻¹": 81, "breaking": [{"bond": "F–H", "length_Å": 1.035, "order": 0.47}, {"bond": "Co–Cl", "length_Å": 2.978, "order": 0.09}], "forming": [{"bond": "Cl–H", "length_Å": 1.679, "order": 0.38}, {"bond": "Co–F", "length_Å": 2.022, "order": 0.2}], "moving_hydrogen's_intrinsic_charge_e": 0.38, "centre's_intrinsic_charge_e": 1.26, "atoms_Å": "Co 0.000 0.000 0.000; Cl -2.630 0.132 -1.390; Cl 1.505 0.262 1.591; C -1.505 -2.671 0.111; N -0.204 -2.095 -0.249; C 0.835 -2.798 0.513; C 0.023 -2.226 -1.699; C 1.207 -1.393 -2.147; N 1.005 0.042 -1.863; C 2.302 0.717 -1.724; C 0.257 0.679 -2.954; H -1.522 -3.743 -0.120; H -2.295 -2.156 -0.429; H -1.666 -2.542 1.181; H 0.830 -3.865 0.256; H 0.641 -2.677 1.576; H 1.819 -2.378 0.321; H 0.189 -3.277 -1.965; H -0.886 -1.887 -2.198; H 2.110 -1.711 -1.625; H 1.385 -1.545 -3.217; H 2.888 0.615 -2.645; H 2.849 0.299 -0.881; H 2.135 1.775 -1.527; H 0.051 1.715 -2.693; H 0.849 0.650 -3.877; H -0.698 0.183 -3.101; F -1.243 1.546 0.391; H -1.956 1.181 -0.266"}}, "rates": {"method": "Transition-state theory for this one path, with no tunnelling or recrossing, for a free precursor molecule in 100 Pa of the co-reactant. It's capped where the step or its reverse would outrun the collisions of hard spheres 5 Å across. Where the two bind by over about 90 kJ/mol, most of the precursor can be held as their complex, and reacts more slowly than this. It's the forward rate alone, in the high-pressure limit, so a small molecule at a reactor's pressure can be far slower, and a surface far faster. The rates aren't checked against measurements, and an error of 10 kJ/mol changes one 8-fold at 300 °C. The methods share their entropies, whose error can be tenfold too, and isn't in the spread.", "200 °C": {"log10_of_the_rate_per_s": {"ωB97M-V": 1.3, "PBE0-D3(BJ)": 1.3, "r²SCAN-D4": 1.8, "ωB97M(2)": 0.3}, "spread_across_methods_in_powers_of_ten": 1.4, "in_ωB97M-V": {"set_by": "the saddle", "ΔH_kJ_per_mol": 6, "log10_of_the_prefactor_of_exp(−ΔH/RT)_per_s": 1.9}}, "300 °C": {"log10_of_the_rate_per_s": {"ωB97M-V": 1.5, "PBE0-D3(BJ)": 1.4, "r²SCAN-D4": 1.9, "ωB97M(2)": 0.7}, "spread_across_methods_in_powers_of_ten": 1.2, "in_ωB97M-V": {"set_by": "the saddle", "ΔH_kJ_per_mol": 5, "log10_of_the_prefactor_of_exp(−ΔH/RT)_per_s": 2.0}}, "400 °C": {"log10_of_the_rate_per_s": {"ωB97M-V": 1.6, "PBE0-D3(BJ)": 1.6, "r²SCAN-D4": 1.9, "ωB97M(2)": 0.9}, "spread_across_methods_in_powers_of_ten": 1.0, "in_ωB97M-V": {"set_by": "the saddle", "ΔH_kJ_per_mol": 5, "log10_of_the_prefactor_of_exp(−ΔH/RT)_per_s": 2.0}}}, "species": [{"species": "CoCl2(tmeda)", "name": "dichloro(tetramethylethylenediamine)cobalt", "formula": "C6H16Cl2CoN2", "spin": "quartet", "⟨S²⟩_in_ωB97M-V": 3.757, "spins_tried": ["doublet", "quartet"], "starts_relaxed": {"by the learned potential": 46, "by DFT, until clearly higher": 3}, "in_PBE0-D3(BJ)": {"bonds_to_the_centre": [{"ligand": "Cl", "count": 2, "distances_Å": {"Co–Cl": 2.201}, "bond_order": 0.48, "relaxed_force_constant_N_per_m": 162, "ligand's_intrinsic_charge_e": -0.7}, {"ligand": "tmeda", "count": 1, "binds": "by 2 of its 2 possible donor atoms", "distances_Å": {"Co–N": [2.127, 2.128]}, "sum_of_those_bonds'_orders": 0.47, "ligand's_intrinsic_charge_e": 0.23}], "angles_degrees": {"Cl–Co–Cl": [131], "Cl–Co–N": [107, 108], "N–Co–N": [87]}, "centre's_charge_e": {"intrinsic": 1.18, "Bader": 1.18}, "centre's_intrinsic_spin_population": 2.68, "dipole_moment_D": 8.48, "highest_filled_level_eV": -6.47, "orbital_gap_eV": 5.11, "zero_point_energy_kJ_per_mol": 602.7, "entropy_at_298_K_J_per_mol_K": 511, "strongest_harmonic_infrared_bands_[cm⁻¹,km/mol]": [[393, 78], [1496, 102], [1502, 44], [3016, 193], [3028, 98]], "atoms_Å": "Co 0.000 0.000 0.000; Cl -1.974 0.817 -0.529; Cl 1.358 0.502 1.657; C -1.519 -2.591 0.071; N -0.146 -2.120 -0.114; C 0.728 -2.763 0.870; C 0.309 -2.389 -1.485; C 1.498 -1.525 -1.857; N 1.171 -0.094 -1.773; C 2.393 0.705 -1.671; C 0.399 0.340 -2.940; H -1.589 -3.672 -0.101; H -2.182 -2.060 -0.609; H -1.837 -2.374 1.089; H 0.708 -3.853 0.745; H 0.392 -2.503 1.871; H 1.749 -2.401 0.772; H 0.567 -3.449 -1.607; H -0.527 -2.182 -2.155; H 2.325 -1.713 -1.170; H 1.847 -1.785 -2.864; H 3.034 0.554 -2.549; H 2.931 0.435 -0.764; H 2.127 1.758 -1.603; H 0.131 1.388 -2.821; H 0.986 0.211 -3.857; H -0.530 -0.219 -3.016"}}, {"species": "HF", "name": "hydrogen fluoride", "formula": "HF", "smiles": "F", "spin": "singlet"}, {"species": "CoFCl(tmeda)", "name": "chlorofluoro(tetramethylethylenediamine)cobalt", "formula": "C6H16ClCoFN2", "spin": "quartet", "⟨S²⟩_in_ωB97M-V": 3.757, "spins_tried": ["doublet", "quartet"], "starts_relaxed": {"by the learned potential": 46, "by DFT, until clearly higher": 3}, "in_PBE0-D3(BJ)": {"bonds_to_the_centre": [{"ligand": "F", "count": 1, "distances_Å": {"Co–F": 1.825}, "bond_order": 0.39, "relaxed_force_constant_N_per_m": 255, "ligand's_intrinsic_charge_e": -0.77}, {"ligand": "Cl", "count": 1, "distances_Å": {"Co–Cl": 2.202}, "bond_order": 0.48, "relaxed_force_constant_N_per_m": 162, "ligand's_intrinsic_charge_e": -0.71}, {"ligand": "tmeda", "count": 1, "binds": "by 2 of its 2 possible donor atoms", "distances_Å": {"Co–N": [2.123, 2.131]}, "sum_of_those_bonds'_orders": 0.46, "ligand's_intrinsic_charge_e": 0.22}], "angles_degrees": {"Cl–Co–F": [136], "Cl–Co–N": [109, 110], "F–Co–N": [101, 103], "N–Co–N": [87]}, "centre's_charge_e": {"intrinsic": 1.26, "Bader": 1.26}, "centre's_intrinsic_spin_population": 2.7, "dipole_moment_D": 7.81, "highest_filled_level_eV": -6.19, "orbital_gap_eV": 5.37, "zero_point_energy_kJ_per_mol": 603.5, "entropy_at_298_K_J_per_mol_K": 512, "strongest_harmonic_infrared_bands_[cm⁻¹,km/mol]": [[570, 105], [980, 43], [1496, 97], [3012, 202], [3025, 102]], "atoms_Å": "Co 0.000 0.000 0.000; F -1.596 -0.115 -0.877; Cl 0.801 1.174 1.682; C 1.356 -2.278 1.412; N 0.470 -2.053 0.271; C -0.759 -2.831 0.427; C 1.131 -2.382 -0.999; C 2.101 -1.294 -1.419; N 1.425 0.000 -1.584; C 0.709 0.066 -2.860; C 2.387 1.097 -1.493; H 1.633 -3.338 1.485; H 2.256 -1.673 1.324; H 0.850 -1.967 2.323; H -0.550 -3.908 0.409; H -1.220 -2.579 1.382; H -1.455 -2.566 -0.366; H 1.657 -3.343 -0.928; H 0.350 -2.495 -1.753; H 2.871 -1.169 -0.657; H 2.609 -1.589 -2.347; H -0.053 -0.708 -2.910; H 1.406 -0.037 -3.701; H 0.195 1.023 -2.930; H 3.156 1.014 -2.272; H 1.863 2.044 -1.613; H 2.852 1.094 -0.509"}}, {"species": "HCl", "name": "hydrogen chloride", "formula": "HCl", "smiles": "Cl", "spin": "singlet"}], "run_times": ["search over shapes, conformers and spins, with the learned potential OrbMol-v2, 4 runs (2 to 27 atoms): 9 to 357 s each on 4 vCPUs (AMD EPYC).", "PBE0-D3(BJ) relaxations and vibrations, in the DFT code, 2 runs (27 atoms): 1,412 to 1,524 s each on 16 vCPUs (AMD EPYC).", "single points in four functionals, with PBE0's charges and bond orders, in the DFT code, 3 runs (27 to 29 atoms): 621 to 668 s each on 16 vCPUs (AMD EPYC).", "PBE0-D3(BJ) relaxations and vibrations, in the DFT code, 2 runs (2 atoms): 4 s each on 4 vCPUs (AMD EPYC).", "single points in four functionals, with PBE0's charges and bond orders, in the DFT code, 2 runs (2 atoms): 8 to 9 s each on 4 vCPUs (AMD EPYC).", "CCSD(T) in a triple-zeta basis, and MP2 in a quadruple-zeta one, in the DFT code (27 atoms): 471 s on one H200.", "CCSD(T) in a triple-zeta basis, and MP2 in a quadruple-zeta one, in the DFT code, 2 runs (2 atoms): 3 s each on 4 vCPUs (AMD EPYC).", "CCSD(T) in a triple-zeta basis, and MP2 in a quadruple-zeta one, in the DFT code (27 atoms): 348 s on one H100.", "search for the saddle point, with the learned potential OrbMol-v2 (29 atoms): 722 s on 4 vCPUs (AMD EPYC).", "PBE0-D3(BJ) saddle search and vibrations, in the DFT code (29 atoms): 1,980 s on 16 vCPUs (AMD EPYC).", "CCSD(T), not tried on CPUs once it had given no value on a GPU: 1 s on 4 vCPUs (AMD EPYC)."]}